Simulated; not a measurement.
{"formula": "Ba3AlSn2O9", "space_group": "P-3m1", "property": "electric field gradients and quadrupole couplings", "method": {"name": "r²SCAN", "program": "dft", "known_error": "In our tests on 74 crystals, none a known magnet or with a U, 83 quadrupole couplings lay typically 10% from the measured ones, but small ones can be far off, and in four salts with nearly degenerate d orbitals Fe's Mössbauer splittings were mostly 1.6 to 3 times too large."}, "notes": ["The gradients are for atoms at rest. Vzz is the tensor's principal value of largest size. A coupling is the size of eQVzz/h, for the isotope's tabulated quadrupole moment Q (Stone, IAEA, INDC(NDS)-0833, 2021). A site's number counts its element's sites in the structure's order.", "Spin–orbit coupling is left out, which can move the gradients at and beside Sn. In our tests it moved some heavy elements' by next to nothing, and Bi's in Bi₂Se₃ by over half.", "The gradients are those of the magnetic state, whose order, uneven filling of the orbitals or slight distortion can give a site a gradient or an asymmetry that the structure's symmetry forbids. Where it makes a site's atoms differ, the largest is given. An NQR line leaves out the hyperfine field of that order, which would split it.", "The remaining notes are on the crystal's structure and ground state.", "r²SCAN can give a metal moments that are too large, or that the real one lacks, and can choose the wrong order."], "caution": "Some of these results are doubtful; see the notes after them.", "structure": {"cell": {"a": 5.741, "c": 7.044}, "sites": [["Ba", "1a", 0, 0, 0], ["Ba", "2d", "1/3", "2/3", 0.3355], ["Al", "1b", 0, 0, 0.5], ["Sn", "2d", "1/3", "2/3", 0.8252], ["O", "3e", 0.5, 0, 0], ["O", "6i", 0.1608, 0.8392, 0.6593]], "relaxed_in": "r²SCAN", "starting_structure": "a calculated one from the Alexandria database"}, "values": {"sites": {"Ba1": {"Vzz_1e21_V_per_m2": -1.75, "asymmetry": 0.0, "isotope": "137Ba", "quadrupole_coupling_size_MHz": 10.0, "highest_NQR_line_MHz": 5.0}, "Ba2": {"Vzz_1e21_V_per_m2": 0.96, "asymmetry": 0.0, "isotope": "137Ba", "quadrupole_coupling_size_MHz": 5.48, "highest_NQR_line_MHz": 2.74}, "Al": {"Vzz_1e21_V_per_m2": 0.09, "asymmetry": 0.0, "Vzz_axis": "along c", "isotope": "27Al", "quadrupole_coupling_size_MHz": 0.321, "highest_NQR_line_MHz": 0.096}, "Sn": {"Vzz_1e21_V_per_m2": -0.31, "asymmetry": 0.0}, "O1": {"Vzz_1e21_V_per_m2": 9.72, "asymmetry": 0.01, "isotope": "17O", "quadrupole_coupling_size_MHz": 6.02, "highest_NQR_line_MHz": 1.8}, "O2": {"Vzz_1e21_V_per_m2": 6.44, "asymmetry": 0.02, "isotope": "17O", "quadrupole_coupling_size_MHz": 3.99, "highest_NQR_line_MHz": 1.2}}}, "ground_state": {"method": "r²SCAN", "program": "dft", "energy_above_hull_meV_per_atom": 85, "magnetic_order": "ferromagnetic", "kind_of_order_is_decided_in_this_method": false}, "notes_on_the_results": {"notes": ["By Löwdin's projections, Al's p orbital along the axis of Vzz holds 0.44 electrons, and the two across it 0.44 each on average. These counts move charge from anions to cations, so they compare only between sites with like neighbours, and to about 0.03 electron. In our tests an imbalance of under 0.2 electron followed the gradient poorly.", "At Ba1, Ba2, Sn, O1 and O2, a coarser mesh of k-points may change the gradient by up to a quarter, or by 0.04 × 10²¹ V/m² where it is small.", "The remaining notes are on the crystal's structure and ground state.", "The magnetic order is undecided, since a rougher run with opposed spins, which are slight within the atomic spheres, ended near or below parallel spins and wasn't followed up.", "The ground state's Fermi level lies about 0.3 eV below a gap of about 2.4 eV, with 1 hole between them for every 15 atoms. The crystal's carriers and moments are those of holes in its anions' p bands. A functional without exact exchange spreads such holes too far, and so can a hybrid on the same symmetric structure. A real crystal would probably trap them, on single anions or in bonds between two, and not be a magnetic metal."]}, "run_times": {"this_property": ["r²SCAN single point with electric field gradients, 2 runs (15 atoms, spin-polarised): 23 s (525 k-points) and 30 s (972 k-points) on 16 vCPUs (AMD EPYC).", "r²SCAN single point (15 atoms, 525 k-points, spin-polarised): 15 s on 16 vCPUs (AMD EPYC).", "Together these used 18 vCPU-minutes."]}}